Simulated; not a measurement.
{"formula": "HfMn3B2", "space_group": "P6/mmm", "property": "orbital make-up of the electronic states", "method": {"name": "r²SCAN, with Löwdin's projections of the states", "program": "our DFT code", "known_error": "In our tests on 61 crystals, our DFT code and VASP agreed within 0.05 eV on a centre and 1 point on a share nine times in ten, but another choice of orbitals often changes a share by 10 to 60% of itself, and typically moves a centre by 0.1 eV, or by 0.3 for an early metal's d and 0.7 for a metal's p."}, "notes": ["Our DFT code projects the states on free atoms' orbitals, made orthogonal by Löwdin's method, and our own script averages over energy, so counts and shares are approximate.", "A shell's centre is the mean energy of the middle 80% of its filled states, over all its element's atoms, and its marks are the means around their 10% and 90% points. Its count includes its share of the bonds, so a formally empty shell has one too.", "Energies are from the Fermi level, and states are counted down to −12 eV, or −17 for Hf 5d and B 2p. A shell may have gaps between its marks, so its centre is a mean and needn't be a level. Weight in a distant band can pull a mark far out, and the centre too.", "Densities of states are of both spins, and are converged to about 5%, except beside narrow peaks and in dips. Those at the Fermi level are averaged over about 0.1 eV, so beside a steep edge they take in its tail.", "The rest of the states lies in shells that aren't named, such as most elements' outer s, or in no orbital, as between the atoms. Most metals' empty p shells aren't projected on, so their neighbours' counts and shares take in part of that weight.", "These states are calculated without spin–orbit coupling, which would split Hf 5d.", "The remaining notes are on the crystal's structure and ground state.", "r²SCAN can give a metal moments that are too large, or that the real one lacks, and can choose the wrong order."], "structure": {"cell": {"a": 5.006, "c": 3.094}, "sites": [["Hf", "1a", 0, 0, 0], ["Mn", "3g", 0.5, 0, 0.5], ["B", "2c", "1/3", "2/3", 0]], "relaxed_in": "r²SCAN", "starting_structure": "a calculated one from the Alexandria database"}, "values": {"filled_shells": {"Hf 5d": {"electrons_per_atom": 3.0, "centre_eV": -2.55, "lower_mark_eV": -6.3, "upper_mark_eV": -0.6}, "Mn 3d": {"electrons_per_atom": 5.8, "centre_eV": -2.41, "lower_mark_eV": -4.9, "upper_mark_eV": -0.7}, "B 2p": {"electrons_per_atom": 2.7, "centre_eV": -3.69, "lower_mark_eV": -6.3, "upper_mark_eV": -1.6}}, "states_at_the_fermi_level_per_eV_per_atom": 0.44, "mean_states_per_eV_per_atom_in_ranges_from_the_fermi_level": {"−1.5 to 0 eV": 0.73, "−0.3 to 0 eV": 0.45, "0 to 0.3 eV": 0.34, "0 to 1.5 eV": 0.59}, "shares_at_the_fermi_level_percent": {"Mn 3d": 72, "Hf 5d": 17, "B 2p": 6, "the rest": 6}, "states_at_the_fermi_level_per_eV_per_atom_of_its_element": {"Hf 5d": 0.44, "Mn 3d": 0.63, "B 2p": 0.079}}, "ground_state": {"method": "r²SCAN", "program": "our DFT code", "energy_above_hull_meV_per_atom": 158, "magnetic_order": "ferromagnetic"}, "notes_on_the_results": {"notes": ["Within 1.5 eV of the Fermi level the density of states, per eV and atom and averaged over about 0.1 eV, is highest (1.23) at the lower end of that range. Within 1.5 eV of the Fermi level it is lowest (0.31) at +0.20 eV."]}, "run_times": {"this_property": ["Our DFT code, r²SCAN single point with density of states (6 atoms, 704 k-points, 4,725-point k-mesh for the density of states, spin-polarised): 18 s on 16 vCPUs (Intel Xeon)."]}}